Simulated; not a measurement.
{"formula": "MgAu2Al", "space_group": "P6_3/mmc", "property": "relaxed structure and formation energy", "method": {"name": "r²SCAN", "program": "our DFT code", "known_error": "On alloys and other crystals with few anions or none in our tests, it missed measured formation enthalpies by 0.05 eV per atom and volumes by 1.5% on average. Its competing phases and elements may have used one too. Put on one zero, their energies agreed within 0.13 meV per atom in nine of ten, but about one magnetic run in fifty ended in another state."}, "notes": ["A learned potential took the relaxation's first steps, and DFT finished it. No distortion of lower symmetry was looked for, except any that an order of spins or orbitals brings, so the crystal may be unstable against one.", "The values with spin–orbit coupling rest on a further run, with no atom moved. All the others leave it out. In our tests on six compounds, our DFT code and VASP differed by 0.01 eV per atom on average in the coupling's effect on the formation energy.", "The hull is built from a list of measured and predicted phases of these elements, in the same method. Most of those were relaxed by a learned potential and then loosely by DFT, which in a few left the potential's cell as it was.", "In our tests the cohesive energies of 22 transition metals missed by 0.4 eV per atom on average, and a compound carries its elements' errors in proportion.", "The states at the Fermi level are averaged over about 0.1 eV.", "The formation energy is relative to hcp Mg, fcc Au and fcc Al."], "caution": "Some of these results are doubtful; see the notes after them.", "values": {"formation_energy_eV_per_atom": -0.532, "energy_above_hull_meV_per_atom": 0, "cohesive_energy_eV_per_atom": 3.57, "band_gap_eV": 0.0, "states_at_fermi_level_per_eV_per_atom": 0.21, "unenhanced_sommerfeld_coefficient_mJ_per_K2_per_mol_of_atoms": 0.49, "density_g_per_cm3": 10.35, "volume_Å3_per_atom": 17.86, "magnetic_order": "none", "formation_energy_with_spin_orbit_eV_per_atom": -0.56, "band_gap_with_spin_orbit_eV": 0.0, "states_at_fermi_level_with_spin_orbit_per_eV_per_atom": 0.21, "dimensions_of_bonding": 3, "is_polar": false, "nearest_neighbours_Å": {"Au–Al": 2.63, "Mg–Au": 2.89}, "neighbours": {"Mg": "8 Au (6 at 2.89 and 2 at 2.91 Å) and 6 Al at 3.32 Å", "Au": "3 Al at 2.63 Å, 4 Au (1 at 2.81 and 3 at 2.94 Å) and 4 Mg (3 at 2.89 and 1 at 2.91 Å)", "Al": "6 Au at 2.63 Å and 6 Mg at 3.32 Å"}, "lowest_mixture_of_other_formulas": [{"formula": "MgAu", "space_group": "Pm-3m", "share_of_atoms": 0.357, "formation_energy_eV_per_atom": -0.61, "structure_is_from": "the Materials Project"}, {"formula": "AuAl2", "space_group": "Fm-3m", "share_of_atoms": 0.321, "formation_energy_eV_per_atom": -0.483, "structure_is_from": "the Materials Project"}, {"formula": "Mg2Au6Al", "space_group": "P4_2/mnm", "share_of_atoms": 0.321, "formation_energy_eV_per_atom": -0.443, "structure_is_from": "Alexandria"}], "energy_above_that_mixture_meV_per_atom": -17}, "structure": {"cell": {"a": 4.372, "c": 8.63}, "sites": [["Mg", "2c", "1/3", "2/3", 0.25], ["Au", "4f", "1/3", "2/3", 0.5869], ["Al", "2a", 0, 0, 0]], "relaxed_in": "r²SCAN", "before_relaxation": {"source": "a guess, made by putting other elements into another crystal's structure, and relaxing or resizing it with learned potentials", "space_group": "P6_3/mmc", "cell": {"a": 4.376, "c": 8.652}, "sites": [["Mg", "2c", "1/3", "2/3", 0.25], ["Au", "4f", "1/3", "2/3", 0.5859], ["Al", "2a", 0, 0, 0]]}}, "notes_on_the_results": {"notes": ["Learned potentials relaxed some other structures of this formula and put them higher, and DFT didn't calculate them, so one may still be lower. The nearest is in space group Fm-3m, and is estimated to lie about 45 meV per atom higher.", "The relaxed crystal is itself among the listed phases, one built by analogy with a form of MgAu₂Ga.", "No lower state came from starting with parallel spins."]}, "run_times": {"relaxation_and_ground_state": ["The learned potential PET-MAD, first guess at the structure, which DFT may not use (8 atoms): 11 s on 4 vCPUs (AMD EPYC).", "Our DFT code, r²SCAN single point, 5 runs (8 atoms): from 4 s (256 k-points, light settings) to 14 s (726 k-points) on 4 vCPUs (AMD EPYC), summing to 52 s.", "Our DFT code, r²SCAN relaxation (8 atoms, 405 k-points, 5 steps): 16 s on 4 vCPUs (AMD EPYC).", "Our DFT code, r²SCAN relaxation (8 atoms, 726 k-points, 4 steps): 12 s on 16 vCPUs (AMD EPYC).", "Our DFT code, r²SCAN single point with band energies (8 atoms, 405 k-points, bands at 147 k-points): 37 s on 4 vCPUs (AMD EPYC).", "Our DFT code, r²SCAN single point with density of states (8 atoms, 196 k-points, 1,568-point k-mesh for the density of states): 14 s on 4 vCPUs (AMD EPYC).", "Our DFT code, r²SCAN+SOC single point with density of states (8 atoms, 196 k-points, 1,568-point k-mesh for the density of states): 18 s on 16 vCPUs (AMD EPYC).", "Together these used 17 vCPU-minutes."]}}